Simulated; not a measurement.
{"formula": "Cs2Ni3F8", "space_group": "C2/m", "property": "Bader charges", "method": {"name": "r²SCAN+U (U = 2.4 eV on Ni), with Bader's analysis of the density", "program": "our DFT code", "known_error": "In our tests on over 100 crystals, our DFT code's and VASP's mean charges of an element differed by 0.01 e in the median, and by about 0.3 e at most, in perchlorates, where our DFT code's match a calculation with all the electrons."}, "notes": ["A Bader charge is not an oxidation state: in a salt it's usually smaller, and in an alloy it also counts how the atoms share the space.", "Our own script averages the atoms' charges, and gives any maximum of the density on a bond between two like atoms of a non-metal or metalloid to those atoms.", "The remaining notes are on the crystal's structure and ground state.", "In our tests on five chlorides and bromides, the gap in r²SCAN with a U was up to 1.5 eV too narrow. We have tested no fluoride, whose gap may be several eV too narrow.", "r²SCAN+U can choose the wrong magnetic order, or give one to a crystal that really has none."], "caution": "The crystal's structure or ground state is in some doubt; see the notes after the results.", "values": {"mean_charges_e": {"Cs": 0.93, "Ni": 1.48, "F": -0.79}, "mean_basin_volumes_Å3": {"Cs": 36.0, "Ni": 9.2, "F": 14.8}}, "structure": {"cell": {"a": 13.901, "b": 6.248, "c": 5.392, "beta": 107.94}, "sites": [["Cs", "4i", 0.2735, 0, 0.8141], ["Ni", "2a", 0, 0, 0], ["Ni", "4h", 0, 0.2547, 0.5], ["F", "4i", 0.0796, 0, 0.3959], ["F", "4i", 0.4111, 0, 0.5293], ["F", "8j", 0.0786, 0.219, 0.8752]], "relaxed_in": "r²SCAN+U (U = 2.4 eV on Ni)", "starting_structure": "a calculated one from the Alexandria database"}, "ground_state": {"method": "r²SCAN+U", "program": "our DFT code", "energy_above_hull_meV_per_atom": 50, "magnetic_order": "ferrimagnetic", "kind_of_order_is_decided_in_this_method": false}, "notes_on_the_results": {"notes": ["The basins leave out 2% of the cell, where the density is under 0.001 electrons per bohr³.", "The remaining notes are on the crystal's structure and ground state.", "The magnetic order is undecided, since the lowest states are too close to rank with confidence."]}, "run_times": {"this_property": ["Our DFT code, r²SCAN+U single point with Bader charges (13 atoms, 160 k-points, spin-polarised): 36 s on 16 vCPUs (Intel Xeon)."]}}